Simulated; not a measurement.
{"fragment": "Al(CH3)2", "formula": "AlC2H6", "face": "RhAl(110)", "about": "Part of a network of reactions for the thermal atomic layer deposition of RhAl on itself. The slab was cut from the crystal at rev-vdW-DF2's lattice (a = 2.990 Å), and is 6.4 Å thick, with its lowest 50% of atoms held and Al and Rh outermost. In rev-vdW-DF2 it had the lowest surface energy of 8 endings of 5 low-index faces that aren't polar, each in its smallest cell, at chemical potentials midway between those of the film's equilibria with its two neighbouring solids. In rev-vdW-DF2's tests of this slab with Cl, CO and an adatom, a finer k-mesh than the energies' moved an energy of adsorption by up to 0.04 eV (2.3%), a wider cell (where the site was the same) by 0.009 eV (0.5%), and more held layers by 0.06 eV (3.7%), where the percentages are of those energies' mean size.", "method": "Plane-wave PAW DFT. rev-vdW-DF2 made the structures and vibrations, from starts that learned potentials proposed, and r²SCAN+rVV10, optB88-vdW and RPBE are single points on those structures. optB88-vdW is close kin to rev-vdW-DF2, so their agreement shows little, and RPBE has no dispersion, so it binds large fragments too weakly. A star marks what is adsorbed. Each fragment is alone in its cell on a clean face, where a film that grows is crowded and rough. Energies are electronic, with no zero-point energy unless they say so. The slab is Al32Rh32, with its lowest 32 atoms held, in a cell of 1.01 nm² by 25 Å, with a dipole correction. Its k-mesh is 2×2 shifted for structures and 3×3 for energies, which are extrapolated from a Gaussian smearing of 0.2 eV. Each energy had a search for lower electronic states. rev-vdW-DF2's also tested for a magnet, and the other methods have spin only where it found one. Free molecules and solids were relaxed in rev-vdW-DF2 too, in cells and meshes of their own, and each method has one cutoff for them and the slab. Atoms count as bonded within 1.22 times the sum of their covalent radii plus 0.1 Å, and hollows of different stacking aren't told apart. Wavenumbers are with the slab held still, so by the reduced mass the stretch of a bond to one of its atoms is too low, by up to about half where that atom is much the lighter.", "search": "The learned potential PET-MAD relaxed 112 starts, which were made by docking it at random sites. It then tried 64 changes to the lowest. Another learned potential relaxed 144 more starts. DFT relaxed 5 of the proposed structures.", "known_errors": ["Against 9 binding energies of H, O and small molecules on Ru, Rh and Ir, derived from measurements, the mean absolute error was 0.33 eV (29% of the mean size) in rev-vdW-DF2, 0.49 (43%) in r²SCAN+rVV10, 0.33 (29%) in optB88-vdW and 0.29 (25%) in RPBE. In rev-vdW-DF2, all of them were too strong. RPBE's error is mostly that of NH₃ and two alkanes, which it binds too weakly or not at all. In rev-vdW-DF2, 7 differences between them of over 0.2 eV (0.61 on average) were 25% off, and 100% had the right sign. So rev-vdW-DF2 missed our pass mark (0.2 eV and 25%, with differences under 50% off and 85% right in sign). Trends between faces are barely tested. No measured case had a halogen, a precursor or a large ligand, or was on Mo or a compound.", "In all 26 whole reactions that were checked against tabulated enthalpies (of metal halides, carbonyls and RuO₄), all four methods put the way from the gaseous precursor to the film too far uphill, by a mean 1.6 to 1.9 eV a molecule (47% to 57% of the mean size). Their spread doesn't show this error, and how it's shared among the steps is unknown.", "A random 75 early fragments were searched again, about three times as hard and from another seed. In rev-vdW-DF2 that found a state over 0.1 eV lower (3% of a mean formation energy) in 6 of them, by at most 0.8 eV. The larger ones among them had had about 50 to 65 starts on PET-MAD, where later ones have 112."], "first_starts_that_became_something_else_on_PET-MAD": {"Al(CH3)* + CH3*": 3}, "formation_energy_eV": {"reaction": "Al(solid) + 2 CH4(g) → Al(CH3)2* + H2(g)", "rev-vdW-DF2": -0.13, "r²SCAN+rVV10": -0.23, "optB88-vdW": -0.2, "RPBE": 0.62, "range": "0.85 eV, 288% of their mean size (0.10 eV without RPBE)", "signs": "differ, but only by RPBE's"}, "in_rev-vdW-DF2": {"bonded": "Al to 2 Al and 2 Rh; C to 1 Rh", "bonds_to_the_slab_Å": {"Al1–Rh(s)": [2.41, 2.52], "Al1–Al(s)": [2.95, 2.95], "C6–Rh(s)": [2.3]}, "own_bonds_Å": {"Al1–C2": 1.96, "C2–H3": 1.1, "C2–H4": 1.1, "C2–H5": 1.1, "Al1–C6": 2.25, "C6–H7": 1.1, "C6–H8": 1.1, "C6–H9": 1.1}, "bader_charge_e": 0.81, "bader_charges_e": {"Al1": 1.95, "C2": -0.72, "H3": 0.01, "H4": 0.01, "H5": 0.01, "C6": -0.49, "H7": 0.04, "H8": 0.01, "H9": 0.01}, "work_function_eV": {"clean": 5.05, "with_it": 4.59}, "d_band_centre_of_the_bonded_atoms_when_clean_eV": -1.61, "largest_move_of_a_slab_atom_Å": 0.25, "wavenumbers_cm-1": "27 63 69 92 160 160 215 245 273 364 566 613 641 684 704 1171 1177 1377 1391 1398 1424 2896 2932 2957 2976 3001 3027", "poses_and_their_eV_above_it_on_the_structures_mesh": [["Al to 2 Al and 2 Rh", -0.06], ["Al to 2 Al and 2 Rh; C to 1 Rh", 0.0]], "structure_Å": "Al1 0.00 0.00 1.91; C2 0.36 0.49 3.77; H3 -0.57 0.69 4.33; H4 0.90 -0.32 4.30; H5 0.98 1.40 3.81; C6 -1.28 -1.80 2.30; H7 -1.91 -2.69 2.17; H8 -0.43 -2.15 2.91; H9 -1.89 -1.11 2.91; Al(s) -1.88 1.12 -0.07; Al(s) 1.68 -1.39 -0.07; Rh(s) 0.74 1.05 -0.13; Rh(s) -0.99 -1.39 0.06"}, "run_times": ["a search for a fragment's poses with the learned potential PET-MAD (73 atoms): 666 s on 16 vCPUs (Intel Xeon).", "relaxations with a learned potential, and not DFT (73 atoms): 31 s on one shared H100.", "rev-vdW-DF2 relaxation of a slab, 6 runs (64 to 73 atoms): 21 to 249 s each on 16 vCPUs (AMD EPYC, Intel Xeon).", "rev-vdW-DF2 single point on a slab, with a search for lower electronic states, 4 runs (64 to 73 atoms): 12 to 413 s each on 16 vCPUs (AMD EPYC, Intel Xeon).", "r²SCAN+rVV10 single point on a slab, with a search for lower electronic states, 2 runs (64 to 73 atoms): 72 to 217 s each on 16 vCPUs (AMD EPYC).", "optB88-vdW single point on a slab, with a search for lower electronic states, 2 runs (64 to 73 atoms): 21 to 30 s each on 16 vCPUs (AMD EPYC).", "RPBE single point on a slab, with a search for lower electronic states, 2 runs (64 to 73 atoms): 18 to 23 s each on 16 vCPUs (AMD EPYC).", "rev-vdW-DF2 force constants of an adsorbate by finite differences in the DFT code, 2 runs (73 atoms): 327 to 673 s each on 16 vCPUs (AMD EPYC)."]}